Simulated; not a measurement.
{"formula": "SrAcZn2", "space_group": "Fm-3m", "property": "orbital make-up of the electronic states", "method": {"name": "r²SCAN, with Löwdin's projections of the states", "program": "our DFT code", "known_error": "In our tests on 61 crystals, our DFT code and VASP agreed within 0.05 eV on a centre and 1 point on a share nine times in ten, but another choice of orbitals often changes a share by 10 to 60% of itself, and typically moves a centre by 0.1 eV, or by 0.3 for an early metal's d and 0.7 for a metal's p."}, "notes": ["Our DFT code projects the states on free atoms' orbitals, made orthogonal by Löwdin's method, and our own script averages over energy, so counts and shares are approximate.", "A shell's centre is the mean energy of the middle 80% of its filled states, over all its element's atoms, and its marks are the means around their 10% and 90% points. Its count includes its share of the bonds, so a formally empty shell has one too.", "In our tests against measurement (in arXiv:1505.05245 and arXiv:2007.11150), r²SCAN put the d states of Zn and Cd 1.6 to 3.2 eV too high.", "Energies are from the Fermi level, and states are counted down to −12 eV, or −17 for Ac 6d and Zn 3d. A shell may have gaps between its marks, so its centre is a mean and needn't be a level. Weight in a distant band can pull a mark far out, and the centre too.", "Densities of states are of both spins, and are converged to about 5%, except beside narrow peaks and in dips. Those at the Fermi level are averaged over about 0.1 eV, so beside a steep edge they take in its tail.", "The rest of the states lies in shells that aren't named, such as most elements' outer s, or in no orbital, as between the atoms. Most metals' empty p shells aren't projected on, so their neighbours' counts and shares take in part of that weight.", "The empty d shell of Sr is projected on for the shares, and not for the counts.", "The d shells of Sr and Ac are wide enough to take in part of the neighbours' states, so their weight in the filled states and at the Fermi level can be too high.", "The f shell of Ac is empty in the free atom, so its count is mixed in from other states, and its weight in the filled states and at the Fermi level depends much on the projection.", "The values leave out spin–orbit coupling."], "structure": {"cell": {"a": 7.78}, "sites": [["Sr", "4a", 0, 0, 0], ["Ac", "4b", 0.5, 0.5, 0.5], ["Zn", "8c", 0.25, 0.25, 0.25]], "relaxed_in": "r²SCAN", "starting_structure": "a calculated one from the Materials Project"}, "values": {"filled_shells": {"Ac 6d": {"electrons_per_atom": 3.2, "centre_eV": -1.65, "lower_mark_eV": -4.2, "upper_mark_eV": -0.3}, "Ac 5f": {"electrons_per_atom": 0.5, "centre_eV": -1.4, "lower_mark_eV": -4.6, "upper_mark_eV": -0.2}, "Zn 3d": {"electrons_per_atom": 10.0, "centre_eV": -7.2, "lower_mark_eV": -7.3, "upper_mark_eV": -7.1}}, "states_at_the_fermi_level_per_eV_per_atom": 0.56, "mean_states_per_eV_per_atom_in_ranges_from_the_fermi_level": {"−1.5 to 0 eV": 0.72, "−0.3 to 0 eV": 0.63, "0 to 0.3 eV": 0.58, "0 to 1.5 eV": 0.61}, "shares_at_the_fermi_level_percent": {"Ac 6d": 43, "Sr 4d": 18, "Ac 5f": 9, "Zn 3d": 1, "the rest": 30}, "states_at_the_fermi_level_per_eV_per_atom_of_its_element": {"Sr 4d": 0.4, "Ac 6d": 0.95, "Ac 5f": 0.21, "Zn 3d": 0.007}}, "ground_state": {"method": "r²SCAN", "program": "our DFT code", "energy_above_hull_meV_per_atom": 11, "magnetic_order": "none"}, "notes_on_the_results": {"notes": ["Within 1.5 eV of the Fermi level the density of states, per eV and atom and averaged over about 0.1 eV, is highest (1.05) at +0.60 eV. It stays above half of that from −1.38 to +0.97 eV. Within 1.5 eV of the Fermi level it is lowest (0.36) at +1.35 eV."]}, "run_times": {"this_property": ["Our DFT code, r²SCAN single point with density of states, 2 runs (4 atoms, 8×8×8 k-mesh, 15×15×15 k-mesh for the density of states): 8 to 9 s each on 4 vCPUs (AMD EPYC).", "Of these, the runs added for the analysis of the shells (methods run: r²SCAN) used 32 vCPU-seconds.", "Of these, the runs added for the analysis of the Fermi level (methods run: r²SCAN) used 36 vCPU-seconds.", "A calculation may also rest on runs that weren't added for it."]}}